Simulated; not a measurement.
{"formula": "Ba2CrZrO6", "space_group": "I4/mmm", "property": "magnetic ground state among collinear orders", "method": {"name": "r²SCAN+U (U = 1 eV on Cr)", "program": "dft", "known_error": "On oxides and halides with a U in our tests, it told rightly whether a magnet has a net moment or is an antiferromagnet in 158 of 184, missed measured ordered moments by 0.3 μB on average, and gave an order to 10 of 11 that really have none. Its competing phases and elements may have used any of our builds. Put on one zero, their energies agreed within 0.13 meV per atom in nine of ten, but about one magnetic run in fifty ended in another state."}, "notes": ["The moments are spins alone, and a site's is that within a sphere whose radius is about 0.4 of its atom's shortest bond.", "With a U, an order of the d orbitals can distort a crystal far more than it really does."], "caution": "Some of these results are doubtful; see the notes after them.", "structure": {"cell": {"a": 5.701, "c": 8.201}, "sites": [["Ba", "4d", 0, 0.5, 0.25], ["Cr", "2a", 0, 0, 0], ["Zr", "2b", 0, 0, 0.5], ["O", "4e", 0, 0, 0.2454], ["O", "8h", 0.2379, 0.2379, 0]], "relaxed_in": "r²SCAN+U (U = 1 eV on Cr)", "starting_structure": "a calculated one from the Alexandria database"}, "values": {"magnetic_order": "antiferromagnetic", "kind_of_order_is_decided_in_this_method": true, "net_moment_μB_per_formula_unit": 0.0, "site_moments_μB": {"Cr": [1.7, -1.7]}, "list_of_orders": [{"order": "spins opposed in half of the Cr–Cr pairs at 5.73 Å", "energy_meV_per_magnetic_atom": -0.5}, {"order": "parallel spins", "energy_meV_per_magnetic_atom": 0}, {"order": "the ground state's order (spins opposed in 2/3 of the Cr–Cr pairs at 5.73 Å)", "energy_meV_per_magnetic_atom": 2.4}, {"order": "no moments", "energy_meV_per_magnetic_atom": 1586}]}, "ground_state": {"method": "r²SCAN+U", "program": "dft", "energy_above_hull_meV_per_atom": 46}, "notes_on_the_results": {"notes": ["By their coarse meshes of k-points, the list's energies can be several meV off.", "The crystal's structure is within 0.1 Å of space group Fm-3m.", "The crystal's relaxation began in space group Fm-3m with 10 atoms in the primitive cell, and didn't keep that symmetry.", "Spins are parallel out to 5.70 Å, and opposed in all of the Cr–Cr pairs at 5.75 Å and in none at 8.06 Å. The spins form alternating (001) layers, 4.1 Å apart. In the usual cubic axes of the undistorted crystal, they are (100) layers.", "This is the lowest state found from seven collinear starts. The list's distances and energies, per Cr, are from rougher runs with fewer k-points, on the structure to which parallel spins first relaxed. With the two compared states relaxed and with the full k-points, this state lies 14.0 meV per Cr below parallel spins. The order that is lowest in the list ends 19.5 meV per Cr above this one. It seems to lack the change of structure that this one has. So that difference may be no coupling of the spins, and the pattern of the opposed spins is in doubt. In the list, the state at +1586 is a metal.", "This order ends lower than in the list, after a relaxation that strains the crystal by up to 1.2% and shifts atoms by up to 0.04 Å.", "Parallel spins gain 6.0 meV per Cr by a distortion that changes the crystal's symmetry, to which an opposed order led, and the comparison allows for that.", "The electrons with a U may settle in several states, and this is the lowest that a search found in this cell. The orbitals with a U have less symmetry than the starting structure, and the atoms were free to follow. A run that starts from free atoms' orbitals, with high parallel spins, ends instead in a metal. That lies 9 meV per atom above the lowest state that a search of the orbitals finds, with both on a starting guess that a learned potential had relaxed and DFT hadn't.", "In our tests on oxides of tetravalent or pentavalent Cr, so narrow a gap in r²SCAN with a U was typically a quarter of HSE06's. So it may be several times too narrow, though the only one that we could set against measurement was too wide."]}}